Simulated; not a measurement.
{"formula": "CaSeO4", "space_group": "I4_1/a", "property": "point defect", "of": {"defect": "interstitial H"}, "method": {"name": "r²SCAN supercell at one k-point, searched from several starting structures in PBEsol, corrected for its size, and set against HSE06's band edges", "program": "VASP 6.6.1, with our DFT code for the band edges and the permittivity, and pydefect 0.10.1 for the correction"}, "notes": ["Charges from +1 to −1 were calculated, in a supercell of 60 atoms whose images lie 9.9 Å apart. There, at one mean-value k-point, away from Γ, VASP relaxed ten defect structures with PBEsol, and then, with r²SCAN, the best at each charge that the defect held. A relaxation stops, often at its first step in the second functional, once it is predicted to gain under 4 meV more in the first or 8 meV in the second, and that gain is counted. One that runs out of steps may have up to 50 meV left. The size correction (after Kumagai and Oba) uses a static permittivity of 8.7 to 10.1 by axis.", "The remaining notes are on the crystal's structure and ground state.", "The gap in r²SCAN is typically 20 to 30% too narrow, by our tests."], "caution": "Some of these results are doubtful; see the notes after them.", "values": {"host_band_gap_eV": 5.78, "stable_charges": [1, 0, -1], "transition_levels": [{"charges": "+1/0", "above_valence_band_eV": 3.24, "below_conduction_band_eV": 2.53}, {"charges": "0/-1", "above_valence_band_eV": 3.4, "below_conduction_band_eV": 2.38}], "formation_energy_with_fermi_level_at_valence_band_top_eV": {"+1": -1.45, "0": 1.79, "-1": 5.19}, "formation_energy_with_fermi_level_in_mid_gap_eV": 1.44, "growth_for_these_energies": {"chemical_potentials_from_elements_at_0_K_eV": {"H": -1.23}, "in_equilibrium_with": ["solid CaSeO₃ from the Materials Project", "solid CaSeO₄·2H₂O from the Materials Project"]}, "unpaired_electrons": {"+1": 0, "0": 1, "-1": 0}, "capture_of_a_carrier": {"charge_before": 0, "captures": "hole", "zero_phonon_line_eV": 3.24, "relaxation_energy_eV": 1.93, "mean_phonon_energy_meV": 48, "huang_rhys_factor": 40.3, "classical_barrier_to_nonradiative_capture_eV": 0.22, "emission_peak_if_radiative_eV": 1.31, "emission_width_at_300_K_eV": 0.84}}, "structure": {"origin_choice": 2, "cell": {"a": 5.055, "c": 11.631}, "sites": [["Ca", "4a", 0, 0.25, 0.125], ["Se", "4b", 0, 0.25, 0.625], ["O", "16f", 0.1319, 0.009, 0.7014]], "relaxed_in": "r²SCAN", "starting_structure": "a calculated one from the Materials Project"}, "ground_state": {"method": "r²SCAN", "program": "our DFT code", "energy_above_hull_meV_per_atom": 0, "magnetic_order": "none"}, "notes_on_the_results": {"notes": ["Aligned by the mean electrostatic potential, HSE06's valence-band top lies 0.84 eV below r²SCAN's, and its conduction-band bottom 0.50 eV above r²SCAN's, whose gap is 4.44 eV with the supercell's settings. Unless it is said below, a deep level stays put while those edges move, so its depth changes by that edge's shift.", "At a charge of +1, it has 1 O at 1.05 Å. At a charge of 0, with one unpaired electron and 76% of the atoms' spin on two O and one Se, it has 1 O at 1.00 Å. At a charge of −1, it has 1 O at 0.97 Å, and one O atom has moved 0.8 Å towards it.", "By these energies the crystal can't form from O₂ at 1000 K and 1 bar (−1.10 eV for O), so the growth that needs the least of that gas is taken, whether or not it is the best. From H₂ gas at 1000 K and 1 bar, whatever else that would form, H⁺ costs −1.97 eV with the Fermi level at the valence-band top.", "At a charge of 0 the defect can capture a hole from the valence-band top, which frees 3.24 eV. The atoms then move, by 3.9 amu^½ Å in mass-weighted distance, and give 1.93 eV to phonons, so the emission peaks at 1.31 eV. Of that relaxation, 0.36 eV is the correction for the cell's size, mostly for the ions' polarisation beyond it. The motion and its forces are only those within the cell. By the forces that set off that motion, the phonons' mean energy is 48 meV, and so the Huang–Rhys factor is 40. That makes the band 0.72 eV wide at half its height in the cold, and 0.84 eV at 300 K. The two states' parabolas cross 0.22 eV up, which is the classical barrier to capture without light. Any error in HSE06's gap passes into these energies. Stiff modes rule the phonons' mean energy, so the Huang–Rhys factor is a lower bound. The hole is taken from its band's edge, though by this method it first traps itself in this crystal, by 0.82 eV, which would lower the zero-phonon line by as much. In our tests in GaN, this method's emission peaks were 0.15 to 0.9 eV too low.", "In r²SCAN the lowest state at a charge of −1 came from the proton's own structure, and lies 2.34 eV below the best from the other starting structures. From +1 to that state the H stays bonded to O, and one Se–O bond lengthens from 1.78 to 2.42 Å.", "H is bonded at −1 as it is at +1, so it isn't a hydride there, and the two electrons are on the host.", "Steam and hydrogen's other gaseous compounds are counted only as solids at 0 K, so in a crystal that hydrogen reduces easily the true formation energy is higher. With the Fermi level less than 1.45 eV above the valence-band top, or less than 0.59 eV below the conduction-band bottom, its energy is below zero, so it would form until it had pushed the Fermi level back.", "The charge 0 is stable by only 0.08 eV, which is within this method's error, so it may not be stable at all. Only its likeliest places were calculated, so a lower one may have been missed. Only the nearest neighbours are listed, so longer bonds may be left out. HSE06 often makes so wide a gap too narrow, by a few tenths of an eV or, in the widest, by over 2 eV, so levels may lie further from one edge or both than is given, and one just inside the true gap may be missed. The edges' error also passes into the formation energies of charged states, and of those with a shallow or localised carrier.", "Another form of this crystal is 1 meV per atom lower, so this one may be unstable to a distortion that this supercell can't hold."], "on_the_method": {"known_error": "This sort of defect wasn't checked systematically, but donors' levels deeper than 0.1 eV were 0.4 eV from measured ones on average, and anion vacancies' 0.6 eV; formation energies were 0.5 eV off for Schottky and Frenkel pairs, nearly all in halides, and a like calculation of neutral oxygen vacancies was 0.8 eV off."}}, "run_times": {"this_property": ["Our DFT code, r²SCAN single point (12 atoms, 75 k-points): 6 s on 4 vCPUs (AMD EPYC).", "Our DFT code, HSE06 single point with band energies (12 atoms, 32 k-points, bands at 1 k-point): 21 s on 16 vCPUs (AMD EPYC).", "Our DFT code, r²SCAN single point with band energies (12 atoms, 128 k-points, bands at 4 k-points): 9 s on 4 vCPUs (AMD EPYC).", "Our DFT code, r²SCAN DFPT Γ-point phonons, permittivity and Born charges with their ground state (12 atoms, 75 k-points, further k-points of its own for the field's response): 24 s on 16 vCPUs (Intel Xeon).", "pydefect, finite-size charge corrections, 13 runs: 2 to 3 s each on 4 vCPUs, summing to 28 s.", "Its runs, timed or not, include those on the perfect crystal, and any on an element, but not those behind its hull of competing phases."]}}